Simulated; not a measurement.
{"series": "On SrF₂(111), one Sr atom takes one I after another", "what_changes": "their number", "about": "These values are gathered from the members' own records, and the series may have further members that aren't given here. A pair of members is compared in the methods that have both. The methods disagree on it if two put it in opposite orders, each by more than any stated margin, and it's otherwise too close to tell if one is within that margin. Signs are counted likewise. A percentage is null where the mean size is within the margin. Agreement between methods doesn't show that they're right.", "quantities": [{"quantity": "the energy to take up the last ligand from its acid, in eV", "methods_and_checks": ["A model of a step in thermal atomic layer etching. Materials and reagents are varied systematically, so this pair needn't be a known or workable etch. Each value is the energy of its equation's right side less the left, so a large positive one is a very unfavourable step. What isn't in square brackets is a gas. Each gas is the one written molecule, though some would condense or form dimers, as those of Al and Ga do strongly. Plane-wave PAW DFT, with no zero-point terms. Learned potentials proposed the structures, r²SCAN+rVV10 converged them, and any other method is a single point on those. RPBE has no dispersion term, so can put a state that dispersion binds, as it does a large adsorbed molecule, far too high. This sort missed our check against the temperatures at which chlorosilanes and TiCl₄ begin to etch fluoride powders, which tests only an order. Over 17 cases, the energy of an atom's whole removal from one flat face in r²SCAN+rVV10 put 28 of 38 like pairs (74%) in the measured order, where the mark was 75% and chance gives 50%. Those cases rest on seven slabs, and no other ligand or sort of surface was tested. With two or more ligands on the atom, one search alone can miss a far lower form. "], "members": [{"member": "1", "note": "[surface] + HI → [Sr with 1 I] + HF.", "r²SCAN+rVV10": -0.26, "HSE06-D3(BJ)": -0.52, "rev-vdW-DF2": -0.11, "RPBE": 0.03, "ωB97M-V": -0.29}, {"member": "2", "note": "[Sr with 1 I] + HI → [Sr with 2 I] + HF. By a learned potential, the surface with 2 I on its Sr atom and 2 F fewer is metastable by about 0.2 eV.", "r²SCAN+rVV10": -0.04, "HSE06-D3(BJ)": -0.32, "rev-vdW-DF2": 0.09, "RPBE": 0.26, "ωB97M-V": -0.09}], "agreement": {"margin": 0.03, "all methods but RPBE": {"on_each_member's_sign": {"agree": 1, "disagree": 1}, "on_each_pair's_order": {"agree": 1, "disagree": 0}}, "all methods": {"on_each_member's_sign": {"agree": 0, "disagree": 1, "too_close_to_tell": 1}, "on_each_pair's_order": {"agree": 1, "disagree": 0}}, "HSE06-D3(BJ) against r²SCAN+rVV10": {"on_each_member's_sign": {"agree": 2, "disagree": 0}, "on_each_pair's_order": {"agree": 1, "disagree": 0}, "mean_difference": -0.27, "mean_absolute_difference_as_percent_of_the_mean_size": 180.0, "mean_absolute_difference_in_changes_between_members_as_percent_of_their_mean_size": 9.1}, "rev-vdW-DF2 against r²SCAN+rVV10": {"on_each_member's_sign": {"agree": 1, "disagree": 1}, "on_each_pair's_order": {"agree": 1, "disagree": 0}, "mean_difference": 0.14, "mean_absolute_difference_as_percent_of_the_mean_size": 93.3, "mean_absolute_difference_in_changes_between_members_as_percent_of_their_mean_size": 9.1}, "ωB97M-V against r²SCAN+rVV10": {"on_each_member's_sign": {"agree": 2, "disagree": 0}, "on_each_pair's_order": {"agree": 1, "disagree": 0}, "mean_difference": -0.04, "mean_absolute_difference_as_percent_of_the_mean_size": 26.7, "mean_absolute_difference_in_changes_between_members_as_percent_of_their_mean_size": 9.1}, "RPBE against r²SCAN+rVV10": {"on_each_member's_sign": {"agree": 0, "disagree": 1, "too_close_to_tell": 1}, "on_each_pair's_order": {"agree": 1, "disagree": 0}, "mean_difference": 0.295, "mean_absolute_difference_as_percent_of_the_mean_size": 196.7, "mean_absolute_difference_in_changes_between_members_as_percent_of_their_mean_size": 4.5}}}, {"quantity": "the energy for the atom to leave with its ligands, in eV", "methods_and_checks": ["A model of a step in thermal atomic layer etching. Materials and reagents are varied systematically, so this pair needn't be a known or workable etch. Each value is the energy of its equation's right side less the left, so a large positive one is a very unfavourable step. What isn't in square brackets is a gas. Each gas is the one written molecule, though some would condense or form dimers, as those of Al and Ga do strongly. Plane-wave PAW DFT, with no zero-point terms. Learned potentials proposed the structures, r²SCAN+rVV10 converged them, and any other method is a single point on those. RPBE has no dispersion term, so can put a state that dispersion binds, as it does a large adsorbed molecule, far too high. This sort missed our check against the temperatures at which chlorosilanes and TiCl₄ begin to etch fluoride powders, which tests only an order. Over 17 cases, the energy of an atom's whole removal from one flat face in r²SCAN+rVV10 put 28 of 38 like pairs (74%) in the measured order, where the mark was 75% and chance gives 50%. Those cases rest on seven slabs, and no other ligand or sort of surface was tested. With two or more ligands on the atom, one search alone can miss a far lower form. "], "members": [{"member": "1", "note": "[Sr with 1 I] → [vacancy] + SrFI.", "r²SCAN+rVV10": 6.58, "HSE06-D3(BJ)": 6.6, "rev-vdW-DF2": 6.01, "RPBE": 4.64, "ωB97M-V": 6.65}, {"member": "2", "note": "[Sr with 2 I] → [vacancy] + SrI₂. By a learned potential, the surface with 2 I on its Sr atom and 2 F fewer is metastable by about 0.2 eV.", "r²SCAN+rVV10": 6.3, "HSE06-D3(BJ)": 6.51, "rev-vdW-DF2": 5.76, "RPBE": 4.15, "ωB97M-V": 6.38}], "agreement": {"margin": 0.03, "all methods but RPBE": {"on_each_member's_sign": {"agree": 2, "disagree": 0}, "on_each_pair's_order": {"agree": 1, "disagree": 0}}, "all methods": {"on_each_member's_sign": {"agree": 2, "disagree": 0}, "on_each_pair's_order": {"agree": 1, "disagree": 0}}, "HSE06-D3(BJ) against r²SCAN+rVV10": {"on_each_member's_sign": {"agree": 2, "disagree": 0}, "on_each_pair's_order": {"agree": 1, "disagree": 0}, "mean_difference": 0.115, "mean_absolute_difference_as_percent_of_the_mean_size": 1.8, "mean_absolute_difference_in_changes_between_members_as_percent_of_their_mean_size": 67.9}, "rev-vdW-DF2 against r²SCAN+rVV10": {"on_each_member's_sign": {"agree": 2, "disagree": 0}, "on_each_pair's_order": {"agree": 1, "disagree": 0}, "mean_difference": -0.555, "mean_absolute_difference_as_percent_of_the_mean_size": 8.6, "mean_absolute_difference_in_changes_between_members_as_percent_of_their_mean_size": 10.7}, "ωB97M-V against r²SCAN+rVV10": {"on_each_member's_sign": {"agree": 2, "disagree": 0}, "on_each_pair's_order": {"agree": 1, "disagree": 0}, "mean_difference": 0.075, "mean_absolute_difference_as_percent_of_the_mean_size": 1.2, "mean_absolute_difference_in_changes_between_members_as_percent_of_their_mean_size": 3.6}, "RPBE against r²SCAN+rVV10": {"on_each_member's_sign": {"agree": 2, "disagree": 0}, "on_each_pair's_order": {"agree": 1, "disagree": 0}, "mean_difference": -2.04, "mean_absolute_difference_as_percent_of_the_mean_size": 31.8, "mean_absolute_difference_in_changes_between_members_as_percent_of_their_mean_size": 75.0}}}, {"quantity": "the energy of the whole removal from this site, in eV", "methods_and_checks": ["A model of a step in thermal atomic layer etching. Materials and reagents are varied systematically, so this pair needn't be a known or workable etch. Each value is the energy of its equation's right side less the left, so a large positive one is a very unfavourable step. What isn't in square brackets is a gas. Each gas is the one written molecule, though some would condense or form dimers, as those of Al and Ga do strongly. Plane-wave PAW DFT, with no zero-point terms. Learned potentials proposed the structures, r²SCAN+rVV10 converged them, and any other method is a single point on those. RPBE has no dispersion term, so can put a state that dispersion binds, as it does a large adsorbed molecule, far too high. This sort missed our check against the temperatures at which chlorosilanes and TiCl₄ begin to etch fluoride powders, which tests only an order. Over 17 cases, the energy of an atom's whole removal from one flat face in r²SCAN+rVV10 put 28 of 38 like pairs (74%) in the measured order, where the mark was 75% and chance gives 50%. Those cases rest on seven slabs, and no other ligand or sort of surface was tested. With two or more ligands on the atom, one search alone can miss a far lower form. "], "members": [{"member": "1", "note": "[surface] + HI → [vacancy] + SrFI + HF.", "r²SCAN+rVV10": 6.32, "HSE06-D3(BJ)": 6.08, "rev-vdW-DF2": 5.9, "RPBE": 4.67, "ωB97M-V": 6.36}, {"member": "2", "note": "[surface] + 2 HI → [vacancy] + SrI₂ + 2 HF.", "r²SCAN+rVV10": 6.0, "HSE06-D3(BJ)": 5.66, "rev-vdW-DF2": 5.74, "RPBE": 4.45, "ωB97M-V": 5.99}], "agreement": {"margin": 0.03, "all methods but RPBE": {"on_each_member's_sign": {"agree": 2, "disagree": 0}, "on_each_pair's_order": {"agree": 1, "disagree": 0}}, "all methods": {"on_each_member's_sign": {"agree": 2, "disagree": 0}, "on_each_pair's_order": {"agree": 1, "disagree": 0}}, "HSE06-D3(BJ) against r²SCAN+rVV10": {"on_each_member's_sign": {"agree": 2, "disagree": 0}, "on_each_pair's_order": {"agree": 1, "disagree": 0}, "mean_difference": -0.29, "mean_absolute_difference_as_percent_of_the_mean_size": 4.7, "mean_absolute_difference_in_changes_between_members_as_percent_of_their_mean_size": 31.2}, "rev-vdW-DF2 against r²SCAN+rVV10": {"on_each_member's_sign": {"agree": 2, "disagree": 0}, "on_each_pair's_order": {"agree": 1, "disagree": 0}, "mean_difference": -0.34, "mean_absolute_difference_as_percent_of_the_mean_size": 5.5, "mean_absolute_difference_in_changes_between_members_as_percent_of_their_mean_size": 50.0}, "ωB97M-V against r²SCAN+rVV10": {"on_each_member's_sign": {"agree": 2, "disagree": 0}, "on_each_pair's_order": {"agree": 1, "disagree": 0}, "mean_difference": 0.015, "mean_absolute_difference_as_percent_of_the_mean_size": 0.4, "mean_absolute_difference_in_changes_between_members_as_percent_of_their_mean_size": 15.6}, "RPBE against r²SCAN+rVV10": {"on_each_member's_sign": {"agree": 2, "disagree": 0}, "on_each_pair's_order": {"agree": 1, "disagree": 0}, "mean_difference": -1.6, "mean_absolute_difference_as_percent_of_the_mean_size": 26.0, "mean_absolute_difference_in_changes_between_members_as_percent_of_their_mean_size": 31.3}}}, {"quantity": "the energy of the whole removal from the bulk crystal, in eV", "methods_and_checks": ["A model of a step in thermal atomic layer etching. Materials and reagents are varied systematically, so this pair needn't be a known or workable etch. Each value is the energy of its equation's right side less the left, so a large positive one is a very unfavourable step. What isn't in square brackets is a gas. Each gas is the one written molecule, though some would condense or form dimers, as those of Al and Ga do strongly. Plane-wave PAW DFT, with no zero-point terms. Learned potentials proposed the structures, r²SCAN+rVV10 converged them, and any other method is a single point on those. RPBE has no dispersion term, so can put a state that dispersion binds, as it does a large adsorbed molecule, far too high. This sort missed our check against the temperatures at which chlorosilanes and TiCl₄ begin to etch fluoride powders, which tests only an order. Over 17 cases, the energy of an atom's whole removal from one flat face in r²SCAN+rVV10 put 28 of 38 like pairs (74%) in the measured order, where the mark was 75% and chance gives 50%. Those cases rest on seven slabs, and no other ligand or sort of surface was tested. With two or more ligands on the atom, one search alone can miss a far lower form. "], "members": [{"member": "1", "note": "[Sr's share of the crystal] + HI → SrFI + HF.", "r²SCAN+rVV10": 4.16, "HSE06-D3(BJ)": 4.02, "rev-vdW-DF2": 3.88, "RPBE": 2.91, "ωB97M-V": 4.12}, {"member": "2", "note": "[Sr's share of the crystal] + 2 HI → SrI₂ + 2 HF.", "r²SCAN+rVV10": 3.84, "HSE06-D3(BJ)": 3.6, "rev-vdW-DF2": 3.72, "RPBE": 2.69, "ωB97M-V": 3.75}], "agreement": {"margin": 0.03, "all methods but RPBE": {"on_each_member's_sign": {"agree": 2, "disagree": 0}, "on_each_pair's_order": {"agree": 1, "disagree": 0}}, "all methods": {"on_each_member's_sign": {"agree": 2, "disagree": 0}, "on_each_pair's_order": {"agree": 1, "disagree": 0}}, "HSE06-D3(BJ) against r²SCAN+rVV10": {"on_each_member's_sign": {"agree": 2, "disagree": 0}, "on_each_pair's_order": {"agree": 1, "disagree": 0}, "mean_difference": -0.19, "mean_absolute_difference_as_percent_of_the_mean_size": 4.8, "mean_absolute_difference_in_changes_between_members_as_percent_of_their_mean_size": 31.2}, "rev-vdW-DF2 against r²SCAN+rVV10": {"on_each_member's_sign": {"agree": 2, "disagree": 0}, "on_each_pair's_order": {"agree": 1, "disagree": 0}, "mean_difference": -0.2, "mean_absolute_difference_as_percent_of_the_mean_size": 5.0, "mean_absolute_difference_in_changes_between_members_as_percent_of_their_mean_size": 50.0}, "ωB97M-V against r²SCAN+rVV10": {"on_each_member's_sign": {"agree": 2, "disagree": 0}, "on_each_pair's_order": {"agree": 1, "disagree": 0}, "mean_difference": -0.065, "mean_absolute_difference_as_percent_of_the_mean_size": 1.6, "mean_absolute_difference_in_changes_between_members_as_percent_of_their_mean_size": 15.6}, "RPBE against r²SCAN+rVV10": {"on_each_member's_sign": {"agree": 2, "disagree": 0}, "on_each_pair's_order": {"agree": 1, "disagree": 0}, "mean_difference": -1.2, "mean_absolute_difference_as_percent_of_the_mean_size": 30.0, "mean_absolute_difference_in_changes_between_members_as_percent_of_their_mean_size": 31.2}}}, {"quantity": "the energy to take up the last ligand from another reagent, in eV", "methods_and_checks": ["A model of a step in thermal atomic layer etching. Materials and reagents are varied systematically, so this pair needn't be a known or workable etch. Each value is the energy of its equation's right side less the left, so a large positive one is a very unfavourable step. What isn't in square brackets is a gas. Each gas is the one written molecule, though some would condense or form dimers, as those of Al and Ga do strongly. Plane-wave PAW DFT, with no zero-point terms. Learned potentials proposed the structures, r²SCAN+rVV10 converged them, and any other method is a single point on those. RPBE has no dispersion term, so can put a state that dispersion binds, as it does a large adsorbed molecule, far too high. This sort missed our check against the temperatures at which chlorosilanes and TiCl₄ begin to etch fluoride powders, which tests only an order. Over 17 cases, the energy of an atom's whole removal from one flat face in r²SCAN+rVV10 put 28 of 38 like pairs (74%) in the measured order, where the mark was 75% and chance gives 50%. Those cases rest on seven slabs, and no other ligand or sort of surface was tested. With two or more ligands on the atom, one search alone can miss a far lower form. "], "members": [{"member": "1", "note": "[surface] + SiI₄ → [Sr with 1 I] + SiFI₃.", "r²SCAN+rVV10": -0.83, "HSE06-D3(BJ)": -0.89, "rev-vdW-DF2": -0.61, "RPBE": -0.45, "ωB97M-V": -0.87}, {"member": "2", "note": "[Sr with 1 I] + SiI₄ → [Sr with 2 I] + SiFI₃. By a learned potential, the surface with 2 I on its Sr atom and 2 F fewer is metastable by about 0.2 eV.", "r²SCAN+rVV10": -0.61, "HSE06-D3(BJ)": -0.7, "rev-vdW-DF2": -0.41, "RPBE": -0.22, "ωB97M-V": -0.67}], "agreement": {"margin": 0.03, "all methods but RPBE": {"on_each_member's_sign": {"agree": 2, "disagree": 0}, "on_each_pair's_order": {"agree": 1, "disagree": 0}}, "all methods": {"on_each_member's_sign": {"agree": 2, "disagree": 0}, "on_each_pair's_order": {"agree": 1, "disagree": 0}}, "HSE06-D3(BJ) against r²SCAN+rVV10": {"on_each_member's_sign": {"agree": 2, "disagree": 0}, "on_each_pair's_order": {"agree": 1, "disagree": 0}, "mean_difference": -0.075, "mean_absolute_difference_as_percent_of_the_mean_size": 10.4, "mean_absolute_difference_in_changes_between_members_as_percent_of_their_mean_size": 13.6}, "rev-vdW-DF2 against r²SCAN+rVV10": {"on_each_member's_sign": {"agree": 2, "disagree": 0}, "on_each_pair's_order": {"agree": 1, "disagree": 0}, "mean_difference": 0.21, "mean_absolute_difference_as_percent_of_the_mean_size": 29.2, "mean_absolute_difference_in_changes_between_members_as_percent_of_their_mean_size": 9.1}, "ωB97M-V against r²SCAN+rVV10": {"on_each_member's_sign": {"agree": 2, "disagree": 0}, "on_each_pair's_order": {"agree": 1, "disagree": 0}, "mean_difference": -0.05, "mean_absolute_difference_as_percent_of_the_mean_size": 6.9, "mean_absolute_difference_in_changes_between_members_as_percent_of_their_mean_size": 9.1}, "RPBE against r²SCAN+rVV10": {"on_each_member's_sign": {"agree": 2, "disagree": 0}, "on_each_pair's_order": {"agree": 1, "disagree": 0}, "mean_difference": 0.385, "mean_absolute_difference_as_percent_of_the_mean_size": 53.5, "mean_absolute_difference_in_changes_between_members_as_percent_of_their_mean_size": 4.5}}}, {"quantity": "the energy of the whole removal from this site by that reagent, in eV", "methods_and_checks": ["A model of a step in thermal atomic layer etching. Materials and reagents are varied systematically, so this pair needn't be a known or workable etch. Each value is the energy of its equation's right side less the left, so a large positive one is a very unfavourable step. What isn't in square brackets is a gas. Each gas is the one written molecule, though some would condense or form dimers, as those of Al and Ga do strongly. Plane-wave PAW DFT, with no zero-point terms. Learned potentials proposed the structures, r²SCAN+rVV10 converged them, and any other method is a single point on those. RPBE has no dispersion term, so can put a state that dispersion binds, as it does a large adsorbed molecule, far too high. This sort missed our check against the temperatures at which chlorosilanes and TiCl₄ begin to etch fluoride powders, which tests only an order. Over 17 cases, the energy of an atom's whole removal from one flat face in r²SCAN+rVV10 put 28 of 38 like pairs (74%) in the measured order, where the mark was 75% and chance gives 50%. Those cases rest on seven slabs, and no other ligand or sort of surface was tested. With two or more ligands on the atom, one search alone can miss a far lower form. "], "members": [{"member": "1", "note": "[surface] + SiI₄ → [vacancy] + SrFI + SiFI₃.", "r²SCAN+rVV10": 5.75, "HSE06-D3(BJ)": 5.71, "rev-vdW-DF2": 5.4, "RPBE": 4.19, "ωB97M-V": 5.79}, {"member": "2", "note": "[surface] + 2 SiI₄ → [vacancy] + SrI₂ + 2 SiFI₃.", "r²SCAN+rVV10": 4.86, "HSE06-D3(BJ)": 4.92, "rev-vdW-DF2": 4.74, "RPBE": 3.48, "ωB97M-V": 4.84}], "agreement": {"margin": 0.03, "all methods but RPBE": {"on_each_member's_sign": {"agree": 2, "disagree": 0}, "on_each_pair's_order": {"agree": 1, "disagree": 0}}, "all methods": {"on_each_member's_sign": {"agree": 2, "disagree": 0}, "on_each_pair's_order": {"agree": 1, "disagree": 0}}, "HSE06-D3(BJ) against r²SCAN+rVV10": {"on_each_member's_sign": {"agree": 2, "disagree": 0}, "on_each_pair's_order": {"agree": 1, "disagree": 0}, "mean_difference": 0.01, "mean_absolute_difference_as_percent_of_the_mean_size": 0.9, "mean_absolute_difference_in_changes_between_members_as_percent_of_their_mean_size": 11.2}, "rev-vdW-DF2 against r²SCAN+rVV10": {"on_each_member's_sign": {"agree": 2, "disagree": 0}, "on_each_pair's_order": {"agree": 1, "disagree": 0}, "mean_difference": -0.235, "mean_absolute_difference_as_percent_of_the_mean_size": 4.4, "mean_absolute_difference_in_changes_between_members_as_percent_of_their_mean_size": 25.8}, "ωB97M-V against r²SCAN+rVV10": {"on_each_member's_sign": {"agree": 2, "disagree": 0}, "on_each_pair's_order": {"agree": 1, "disagree": 0}, "mean_difference": 0.01, "mean_absolute_difference_as_percent_of_the_mean_size": 0.6, "mean_absolute_difference_in_changes_between_members_as_percent_of_their_mean_size": 6.7}, "RPBE against r²SCAN+rVV10": {"on_each_member's_sign": {"agree": 2, "disagree": 0}, "on_each_pair's_order": {"agree": 1, "disagree": 0}, "mean_difference": -1.47, "mean_absolute_difference_as_percent_of_the_mean_size": 27.7, "mean_absolute_difference_in_changes_between_members_as_percent_of_their_mean_size": 20.2}}}]}